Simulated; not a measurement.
{"formula": "Sc2FeAl8", "space_group": "P4/mmm", "property": "magnetic ground state among collinear orders", "method": {"name": "r²SCAN", "program": "dft", "known_error": "On metals of V to Ni other than oxides and halides in our tests, it told rightly whether a magnet has a net moment or is an antiferromagnet in 82 of 96, made strong magnets' net moments 14% too large on average, and gave moments to 13 of 22 that have no magnetic order. Its competing phases and elements may have used any of our builds. Put on one zero, their energies agreed within 0.13 meV per atom in nine of ten, but about one magnetic run in fifty ended in another state."}, "notes": ["The moments are spins alone, and a site's is that within a sphere whose radius is about 0.4 of its atom's shortest bond.", "r²SCAN puts the magnetic metals Cr, Fe and Co too low in energy beside many of their compounds, so one that has been made can seem unstable, most of all where that element is among its competing phases.", "Plain r²SCAN's moments in the antiferromagnetic metals that we tested were about right where the measured ones are large, but 1 to 2 μB too high where those are about 2 μB or less. Plain r²SCAN also gives moments, small or large, to many metals that have no magnetic order."], "values": {"magnetic_order": "antiferromagnetic", "kind_of_order_is_decided_in_this_method": true, "net_moment_μB_per_formula_unit": 0.0, "site_moments_μB": {"Fe": [1.52, -1.52]}}, "structure": {"cell": {"a": 4.109, "c": 10.79}, "sites": [["Sc", "2g", 0, 0, 0.3099], ["Fe", "1a", 0, 0, 0], ["Al", "2e", 0, 0.5, 0.5], ["Al", "2h", 0.5, 0.5, 0.3105], ["Al", "4i", 0, 0.5, 0.1216]], "relaxed_in": "r²SCAN", "starting_structure": "a calculated one, made by putting other elements into a structure from the Materials Project or the Crystallography Open Database and relaxing it with the learned potential PET-OMat"}, "ground_state": {"method": "r²SCAN", "program": "dft", "energy_above_hull_meV_per_atom": 13}, "notes_on_the_results": {"notes": ["Spins are opposed in all of the Fe–Fe pairs at 4.11 Å and in none at 5.81 Å. The spins form alternating (111) layers, 2.8 Å apart.", "This is the lowest state found from six collinear starts. With the two compared states relaxed and with the full k-points, this state lies 91 meV per Fe below the state without moments."]}}